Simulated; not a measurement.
{"formula": "Mn4SiO4(TeO3)Br2", "space_group": "P2_1/m", "property": "lattice thermal conductivity", "of": {"temperature_K": 600}, "method": {"name": "the phonons' Boltzmann equation with three-phonon, four-phonon and isotope scattering but none by spins, and wave-like tunnelling between branches, on forces from r²SCAN+U+rVV10", "program": "The DFT code, phono3py 4.13 and FourPhonon 1.3, with our own scripts for the force constants", "known_error": "In our tests near 300 K, some in PBEsol, crystals that were too anharmonic for this method or had imaginary modes came out at 0.3 to 4 times the measured value."}, "notes": ["An element's sites are numbered in the order in which the structure lists them.", "Wavevectors q are in the reciprocal axes of the conventional cell.", "The values leave out spin–orbit coupling.", "The remaining notes are on the crystal's structure and ground state.", "In our tests on oxides of divalent Mn or Ni, the gap in r²SCAN with a U was mostly too narrow, by up to 1.8 eV.", "r²SCAN+U+rVV10 can choose the wrong magnetic order, or give one to a crystal that really has none."], "caution": "Some of these results are doubtful; see the notes after them.", "structure": {"cell": {"a": 5.546, "b": 6.452, "c": 12.788, "beta": 93.67}, "sites": [["Mn", "2e", 0.0407, 0.25, 0.3218], ["Mn", "2e", 0.1495, 0.25, 0.8338], ["Mn", "4f", 0.3565, 0.0047, 0.133], ["Si", "2e", 0.8448, 0.25, 0.061], ["O", "2e", 0.1206, 0.25, 0.1143], ["O", "2e", 0.4909, 0.25, 0.7642], ["O", "2e", 0.848, 0.25, 0.9323], ["O", "4f", 0.1048, 0.5475, 0.2726], ["O", "4f", 0.2934, 0.5363, 0.9091], ["Te", "2e", 0.7051, 0.25, 0.652], ["Br", "2e", 0.1545, 0.25, 0.5196], ["Br", "2e", 0.5764, 0.25, 0.3233]], "relaxed_in": "r²SCAN+U+rVV10 (U = 1.7 eV on Mn)", "starting_structure": "a measured one from the Crystallography Open Database"}, "values": {"conductivity_W_per_m_K": null}, "ground_state": {"method": "r²SCAN+U+rVV10", "program": "dft", "energy_above_hull_meV_per_atom": 0, "magnetic_order": "antiferromagnetic"}, "notes_on_the_results": {"notes": ["The conductivity isn't settled, since at 600 K the calculated widths of its phonons are on average 9.8% of their frequencies, and we trust this perturbation theory only up to 8%. The fitted force constants give no imaginary phonon.", "Much of the heat would pass by tunnelling between modes, which this method overestimates in a crystal of weakly bound layers, chains or molecules. The solution itself came to 0.82 W/(m K), as a mean over directions. That and the figures below may be far off, and count as no values. In our tests, crystals that were too anharmonic mostly came out at 0.4 to 0.9 times their measured conductivities, but CuI at 4 times. The force constants were fitted to the forces in 36 randomly displaced supercells, with Born charges found by perturbation theory with PBEsol+U, on the crystal as relaxed in that, with a U of 3.9 eV on Mn.", "By direction, the solution came to 1.04 W/(m K) along a, 0.87 along b and 0.54 along c, and its principal values are 0.53, 0.87 and 1.05. The lowest lies 6° from the normal to a and b. The lowest isn't settled, since much of it is tunnelling between modes, which this method overestimates across weakly bound layers or chains.", "The forces are those of the antiferromagnetic state that was calculated, at 0 K. Its spins then have less symmetry than the crystal, so the fit averages the force constants over their domains, and misses the harmonic forces by 0.6%. Heat that the spins carry is left out, and so is their scattering of phonons. That scattering would lower the lattice's part, above all where the spins are disordered. In our test at 300 K, MnF₂, MnO and MnTe, and NiO and Fe₂O₃ with a U, came out at 0.7 to 1.4 times their measured conductivities, but Cr₂O₃ at 3.4 times.", "The heat capacity is 2.53 MJ/(m³ K). In displacements as large as classical thermal motion's, the cubic forces are 22% of the harmonic ones. The strongest bonds set that figure, which says little of a loosely held atom. Over all the modes, most of which carry little heat, the phonons' widths are on average 9.8% of their frequencies. Four-phonon collisions make 32% of the scattering of those that carry the heat.", "Half of the heat is carried by phonons below 42 cm⁻¹, and nine tenths below 249, in a spectrum that reaches 960 and whose widest gap runs from 739 to 846. Half is carried by free paths of over 2.4 nm, in modes that hold 0.82% of the heat capacity. Half is carried by phonons that are faster than 1.8 km/s, and half by those that live longer than 1.5 ps. These medians follow whichever modes still carry the heat, so more scattering can raise them.", "By frequency, in steps of 100 cm⁻¹ from zero, the shares of the heat are 72, 13, 6, 2, 2 and 2%, with 3% above 600. By branch, counted from the lowest at each wavevector, the first 6 carry 16, 23, 7, 11, 3 and 4%, and the other 84 together 36%.", "These are the 8 modes with the largest shares of the heat on this mesh of 189 wavevectors, each with its number of equivalent wavevectors, its frequency, speed and lifetime, and their joint share: branch 4 at q = (1/9, 0, 0), ×2, 37 cm⁻¹, 5.2 km/s, 4.4 ps, 5.4%; branch 2 at q = (0, 1/7, 0), ×2, 18 cm⁻¹, 2.5 km/s, 14 ps, 4.6%; branch 2 at q = (1/9, 0, 0), ×2, 16 cm⁻¹, 2.5 km/s, 13 ps, 3.8%; branch 4 at q = (0, 0, 1/3), ×2, 30 cm⁻¹, 3.1 km/s, 3.8 ps, 2.6%; branch 1 at q = (1/9, 0, −1/3), ×2, 17 cm⁻¹, 2.3 km/s, 8.2 ps, 2.4%; branch 1 at q = (1/9, 0, 0), ×2, 16 cm⁻¹, 2.1 km/s, 10 ps, 2.2%; branch 1 at q = (0, 1/7, 0), ×2, 13 cm⁻¹, 2.3 km/s, 7.6 ps, 2.1%; branch 2 at q = (1/9, 1/7, 0), ×4, 25 cm⁻¹, 2.3 km/s, 4.4 ps, 2.1%. The modes nearest Γ also stand for the longer waves that the mesh misses, so their shares, and those of the lowest frequencies, depend on the mesh. The four-phonon rates are sampled at random, so the lifetime and share of a mode that is scattered mostly that way can be far off.", "It would be 24% higher without four-phonon scattering, the same with one isotope of each element, and the same by relaxation times. Tunnelling between modes gives 61% of it, or 0.50 W/(m K), which is left out of the shares of the heat above. Our own correction for the longest sound waves, which phono3py's mesh samples poorly, gives 6% of the conductivity. In grains of 100 nm, whose walls scatter every phonon, it is 0.79 W/(m K), or 96% as much. That includes 0.50 W/(m K) of tunnelling, which was calculated again with the walls' scattering added to the modes' widths. Of the heat in those grains, tunnelling aside, half is carried below 48 cm⁻¹ and nine tenths below 271, and the lowest three branches carry 43%. Tunnelling isn't calculated again for the mean values without four-phonon scattering and with one isotope of each element, but is held at 0.50 W/(m K).", "By the fitted force constants, the lowest optical mode at Γ is 31 cm⁻¹, moving the atoms mostly along b, with 84% of its kinetic energy on Br (84% on Br1); and the lowest mode of the waves that double the cell, at q = (0, 0, 1/2), is 7 cm⁻¹, moving the atoms mostly along b, with 39% of its kinetic energy on Mn (20% on Mn3), 24% on Te, 20% on O and 12% on Br (12% on Br2). Under 40 cm⁻¹ the fit can be off by tens of cm⁻¹, and can hide a weak instability. A mode can be low because its atoms are heavy, so these shares needn't show which atom is held most loosely.", "At 600 K its phonons are strongly damped. Heat then also shifts their frequencies, which is left out, and can change the value by a third or more.", "In its harmonic spectrum, by frozen waves, a mode at Γ or on the zone's boundary is too soft, beside the calculation's noise, to be sure of its frequency or that it's real.", "The remaining notes are on the crystal's structure and ground state.", "In its magnetic order, a distortion strains the crystal by up to 0.2% and shifts atoms by up to 0.02 Å, which is averaged out in the structure that is given."]}, "run_times": {"this_property": ["Drawing of randomly displaced supercells: 4 s on 4 vCPUs (AMD EPYC).", "r²SCAN+U+rVV10 single point, 40 runs (spin-polarised): from 26 s (180 atoms, 1 k-point) to 6.5 min (300 atoms, 2 k-points) on 16 vCPUs, summing to 88 min.", "PBEsol+U single point (60 atoms, 12 k-points, spin-polarised): 32 s on 16 vCPUs (Intel Xeon).", "PBEsol+U relaxation, 2 runs (60 atoms, spin-polarised): 1.8 min (48 k-points, 2 steps) and 2.1 min (12 k-points, 10 steps) on 16 vCPUs.", "PBEsol+U single point with band energies, 2 runs (60 atoms, 48 k-points, spin-polarised): 2.7 min (bands at 31 k-points) and 3.4 min (bands at 63 k-points) on 16 vCPUs (Intel Xeon).", "PBEsol+U DFPT permittivity and Born charges with their ground state (60 atoms, 20 k-points, further k-points of its own for the field's response, spin-polarised): 6.5 min on 16 vCPUs (Intel Xeon).", "phono3py and FourPhonon, phonon Boltzmann transport with three-phonon scattering and randomly sampled four-phonon processes, after a fit of force constants to given forces (30 atoms, 189 three-phonon q-points): 10 min on 16 vCPUs (AMD EPYC).", "Together these used 31 vCPU-hours."]}}